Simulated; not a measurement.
{"formula": "La2Ni4AlGe3", "space_group": "P-4m2", "property": "electric field gradients and quadrupole couplings", "method": {"name": "r²SCAN", "program": "our DFT code", "known_error": "In our tests on 74 crystals, 83 quadrupole couplings of various elements lay typically 10% from the measured ones, and within 25% four times in five, though small ones can be far off."}, "notes": ["The gradients are for atoms at rest. Vzz is the tensor's principal value of largest size. A coupling is the size of eQVzz/h, for the isotope's tabulated quadrupole moment Q (Stone, IAEA, INDC(NDS)-0833, 2021). A site's number counts its element's sites in the structure's order."], "caution": "Some of these results are doubtful; see the notes after them.", "values": {"sites": {"La": {"Vzz_1e21_V_per_m2": 5.44, "asymmetry": 0.58, "isotope": "139La", "quadrupole_coupling_size_MHz": 27.1, "highest_NQR_line_MHz": 5.6}, "Ni1": {"Vzz_1e21_V_per_m2": 0.42, "asymmetry": 0.0, "isotope": "61Ni", "quadrupole_coupling_size_MHz": 1.66, "highest_NQR_line_MHz": 0.829}, "Ni2": {"Vzz_1e21_V_per_m2": 0.5, "asymmetry": 0.0, "isotope": "61Ni", "quadrupole_coupling_size_MHz": 1.97, "highest_NQR_line_MHz": 0.986}, "Ni3": {"Vzz_1e21_V_per_m2": 1.98, "asymmetry": 0.28, "isotope": "61Ni", "quadrupole_coupling_size_MHz": 7.74, "highest_NQR_line_MHz": 3.92}, "Al": {"Vzz_1e21_V_per_m2": -1.9, "asymmetry": 0.0, "Vzz_axis": "along c", "isotope": "27Al", "quadrupole_coupling_size_MHz": 6.74, "highest_NQR_line_MHz": 2.02}, "Ge1": {"Vzz_1e21_V_per_m2": -5.92, "asymmetry": 0.0, "isotope": "73Ge", "quadrupole_coupling_size_MHz": 28.0, "highest_NQR_line_MHz": 4.67}, "Ge2": {"Vzz_1e21_V_per_m2": 1.07, "asymmetry": 0.01, "isotope": "73Ge", "quadrupole_coupling_size_MHz": 5.07, "highest_NQR_line_MHz": 0.845}}}, "structure": {"cell": {"a": 4.161, "c": 9.884}, "sites": [["La", "2g", 0, 0.5, 0.2468], ["Ni", "1a", 0, 0, 0], ["Ni", "1b", 0.5, 0.5, 0], ["Ni", "2g", 0, 0.5, 0.6299], ["Al", "1c", 0.5, 0.5, 0.5], ["Ge", "1d", 0, 0, 0.5], ["Ge", "2g", 0, 0.5, 0.8767]], "relaxed_in": "r²SCAN", "starting_structure": "a calculated one from the Alexandria database"}, "ground_state": {"method": "r²SCAN", "program": "our DFT code", "energy_above_hull_meV_per_atom": 28, "magnetic_order": "none"}, "notes_on_the_results": {"notes": ["By Löwdin's projections, Al's p orbital along the axis of Vzz holds 0.86 electrons, and the two across it 0.70 each on average. These counts move charge from anions to cations, so they compare only between sites with like neighbours, and to about 0.03 electron. In our tests an imbalance of under 0.2 electron followed the gradient poorly.", "The gradient at Ni1, Ni2 and Ni3 is less sure than the known error says. In our repeats of gradients over 0.3 × 10²¹ V/m² that passed our other checks, our DFT code's and VASP's sizes differed by over a quarter at 17 of 48 sites of Ni and 12 of 44 of Ir, against 4% of all others.", "At La, Ni1, Ni2, Ni3, Ge1 and Ge2, a coarser mesh of k-points may change the gradient by up to a quarter, or by 0.04 × 10²¹ V/m² where it is small."]}, "run_times": {"this_property": ["Our DFT code, r²SCAN single point with electric field gradients, 2 runs (10 atoms): 28 s (1,152 k-points) and 49 s (2,352 k-points) on 16 vCPUs (AMD EPYC).", "Our DFT code, r²SCAN single point (10 atoms, 576 k-points): 52 s on 4 vCPUs (AMD EPYC).", "Together these used 24 vCPU-minutes."]}}